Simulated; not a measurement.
{"formula": "Ag4Au3In2", "space_group": "C2/m", "property": "relaxed structure and formation energy", "method": {"name": "r²SCAN", "program": "dft", "known_error": "On alloys and other crystals with few anions or none in our tests, it missed measured formation enthalpies by 0.05 eV per atom and volumes by 1.5% on average. Its competing phases and elements may have used any of our builds. Put on one zero, their energies agreed within 0.13 meV per atom in nine of ten, but about one magnetic run in fifty ended in another state."}, "notes": ["A learned potential took the relaxation's first steps, and DFT finished it. No distortion of lower symmetry was looked for, except any that an order of spins or orbitals brings, so the crystal may be unstable against one.", "The values with spin–orbit coupling rest on a further run, with no atom moved. All the others leave it out.", "The hull is built from a list of measured and predicted phases of these elements, in the same method. Most of those were relaxed by a learned potential and then loosely by DFT, which in a few left the potential's cell as it was.", "In our tests the cohesive energies of 22 transition metals missed by 0.4 eV per atom on average, and a compound carries its elements' errors in proportion.", "The states at the Fermi level are averaged over about 0.1 eV.", "A label such as Ag1 counts that element's sites, in the structure's order.", "The formation energy is relative to fcc Ag, fcc Au and tetragonal In.", "Our list of phases has no other structure of this formula, so none was compared."], "structure": {"cell": {"a": 9.654, "b": 4.148, "c": 8.848, "beta": 112}, "sites": [["Ag", "4i", 0.0049, 0, 0.6671], ["Ag", "4i", 0.3326, 0, 0.1091], ["Au", "2a", 0, 0, 0], ["Au", "4i", 0.3356, 0, 0.4451], ["In", "4i", 0.3335, 0, 0.7734]], "relaxed_in": "r²SCAN", "before_relaxation": {"source": "a calculated one from the Alexandria database", "space_group": "C2/m", "cell": {"a": 9.681, "b": 4.241, "c": 8.987, "beta": 113.15}, "sites": [["Ag", "4i", 0.0029, 0, 0.6672], ["Ag", "4i", 0.3331, 0, 0.1086], ["Au", "2a", 0, 0, 0], ["Au", "4i", 0.3356, 0, 0.445], ["In", "4i", 0.3318, 0, 0.773]]}}, "values": {"formation_energy_eV_per_atom": -0.126, "energy_above_hull_meV_per_atom": 27, "cohesive_energy_eV_per_atom": 3.08, "band_gap_eV": 0.0, "states_at_fermi_level_per_eV_per_atom": 0.26, "unenhanced_sommerfeld_coefficient_mJ_per_K2_per_mol_of_atoms": 0.62, "density_g_per_cm3": 12.66, "volume_Å3_per_atom": 18.25, "magnetic_order": "none", "formation_energy_with_spin_orbit_eV_per_atom": -0.126, "band_gap_with_spin_orbit_eV": 0.0, "states_at_fermi_level_with_spin_orbit_per_eV_per_atom": 0.27, "dimensions_of_bonding": 3, "is_polar": false, "nearest_neighbours_Å": {"Ag–Ag": 2.88, "Au–In": 2.89}, "neighbours": {"Ag1": "3 Ag (2 at 2.89 and 1 at 2.92 Å), 6 Au at 2.90 to 3.06 Å and 3 In (1 at 2.95 and 2 at 3.01 Å) [cuboctahedron]", "Ag2": "4 Ag (2 at 2.88 and 2 at 2.89 Å), 4 Au (1 at 2.96, 1 at 2.99 and 2 at 3.00 Å) and 4 In (1 at 2.97, 1 at 2.99 and 2 at 3.03 Å) [cuboctahedron]", "Au1": "4 In at 2.91 Å and 8 Ag (2 at 2.96, 2 at 2.99 and 4 at 3.00 Å) [cuboctahedron]", "Au2": "3 In (2 at 2.89 and 1 at 2.91 Å), 6 Ag at 2.90 to 3.06 Å and 3 Au (1 at 2.95 and 2 at 3.03 Å) [cuboctahedron]", "In": "5 Au (2 at 2.89 and 3 at 2.91 Å) and 7 Ag at 2.95 to 3.03 Å [cuboctahedron]"}, "lowest_mixture_of_other_formulas": [{"formula": "Ag3Au", "space_group": "Pm-3m", "share_of_atoms": 0.593, "formation_energy_eV_per_atom": -0.059, "structure_is_from": "the Materials Project"}, {"formula": "AuIn", "space_group": "Cmcm", "share_of_atoms": 0.296, "formation_energy_eV_per_atom": -0.28, "structure_is_from": "our own calculations"}, {"formula": "AuIn2", "space_group": "Fm-3m", "share_of_atoms": 0.111, "formation_energy_eV_per_atom": -0.312, "structure_is_from": "the Materials Project"}], "energy_above_that_mixture_meV_per_atom": 27}, "notes_on_the_results": {"notes": ["The relaxed crystal is itself among the listed phases, one from Alexandria.", "No lower state came from starting with parallel spins."]}, "run_times": {"relaxation_and_ground_state": ["The learned potential PET-MAD, first guess at the structure, which DFT may not use (9 atoms): 46 s on 4 vCPUs (AMD EPYC).", "r²SCAN single point, 2 runs (9 atoms): 17 s (64 k-points, spin-polarised) and 18 s (240 k-points, light settings) on 4 vCPUs (Intel Xeon).", "r²SCAN single point, 3 runs (9 atoms): from 9 s (240 k-points, spin-polarised, light settings) to 21 s (576 k-points) on 16 vCPUs (Intel Xeon), summing to 40 s.", "r²SCAN relaxation, 2 runs (9 atoms): 16 s (240 k-points, 7 steps) and 17 s (576 k-points, 5 steps) on 16 vCPUs.", "r²SCAN single point with band energies (9 atoms, 288 k-points, bands at 432 k-points): 12 s on 16 vCPUs (AMD EPYC).", "r²SCAN single point with density of states (9 atoms, 144 k-points, 1,152-point k-mesh for the density of states): 14 s on 16 vCPUs (AMD EPYC).", "r²SCAN+SOC single point with density of states (9 atoms, 144 k-points, 1,152-point k-mesh for the density of states): 38 s on 16 vCPUs (AMD EPYC).", "Together these used 42 vCPU-minutes."]}}